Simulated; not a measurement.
{"formula": "GeSe", "space_group": "R3m", "property": "infrared spectrum", "method": {"name": "r²SCAN, from the harmonic vibrations at Γ and the Born charges", "program": "dft", "known_error": "In our tests of r²SCAN on 200 measured infrared and Raman lines of 41 crystals, half of the frequencies were within 1.6% and nine in ten within 7%, soft ones worst, but no intensity was compared with a measurement."}, "notes": ["The lines are at their harmonic, transverse frequencies. Stability away from Γ wasn't calculated. Intensities are areas, averaged over directions and for a mole of the formula as it's written. A relative one has the largest as 100. Brackets give the direction of the field that is absorbed. Only the main shares of the kinetic energy are given."], "caution": "The crystal's structure or ground state is in some doubt; see the notes after the results.", "structure": {"cell": {"a": 3.914, "c": 10.776}, "sites": [["Ge", "3a", 0, 0, 0], ["Se", "3a", 0, 0, 0.4569]], "relaxed_in": "r²SCAN", "starting_structure": "a calculated one from the Alexandria database"}, "values": {"infrared_active_lines": 2, "strongest_line_cm-1": 126, "its_intensity_km_per_mol": 800, "total_intensity_km_per_mol": 929, "highest_polar_longitudinal_frequency_cm-1": 211, "lines": [{"frequency_cm-1": 126, "symmetry": "E (⊥ c)", "relative_intensity": 100, "raman_active": true, "kinetic_energy": "Ge 52%, Se 48%"}, {"frequency_cm-1": 193, "symmetry": "A1 (∥ c)", "relative_intensity": 16, "raman_active": true, "kinetic_energy": "Ge 52%, Se 48%"}]}, "ground_state": {"method": "r²SCAN", "program": "dft", "energy_above_hull_meV_per_atom": 68, "magnetic_order": "none"}, "notes_on_the_results": {"notes": ["By symmetry, the optical modes are A1 + E, seen in both Raman and infrared spectra.", "The Born charges, as means over directions and each element's atoms, are 3.37 for Ge and −3.37 for Se. A line's dipole needn't follow from the mean Born charges, since their principal values run from 2.24 to 3.94 for Ge and from −3.94 to −2.24 for Se.", "The remaining notes are on the crystal's structure and ground state.", "Another structure of this formula, one from Alexandria in space group R-3m, lies 64 meV per atom below the crystal.", "Another structure of this formula, a measured one (COD 1528768) in space group Pnma, lies 31 meV per atom below the crystal.", "In r²SCAN, a gap as narrow as this crystal's is often half the real one, or less."]}, "run_times": {"this_property": ["r²SCAN DFPT Γ-point phonons, permittivity and Born charges with their ground state (2 atoms, 800 k-points, further k-points of its own for the field's response): 83 s on 4 vCPUs (Intel Xeon)."]}}